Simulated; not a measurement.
{"material": "amorphous SiO₂/largely crystalline HfO₂ with an oxide layer of 75% Ca and 25% Nb", "family": "dipole layers between amorphous silica and largely crystalline hafnia", "design": {"dopant": "Nb", "codopant": "Ca", "share": 75}, "added_cations_1e14_per_cm2": {"Ca": 5.44, "Nb": 1.81}, "method": "Learned potentials made this structure. NEP89 quenched the two films, and PET-MAD relaxed them, and then, with every mass set to 25 u, melted the middle of the stack at 5000 K, held it at 3200 K for 4.5 ps, cooled it to 1400 K in 9 ps and then to 100 K, and relaxed it. r²SCAN at 500 eV (PAW, Γ point, dipole correction) then relaxed it for up to 12 steps, towards 0.12 eV/Å. Atoms tagged 0 stayed where the potentials put them, and those tagged 2 moved as one body. The undoped stacks' and crystalline oxides' values were calculated beforehand in the DFT code, with the same PAW files. A threshold shift is the vacuum step of a blank, which is the same stack with a layer of HfO₂, less this stack's.", "check_against_measurements": "This method missed its check: for six elements, differences between mean shifts were 0.32 V off, where 0.25 was allowed and predicting no change gives 0.44. That supports a large change's direction, and not its size. The other quantities are unchecked. No measured shift was compared for Ca. No measured shift was compared for Nb.", "limits": "There is no silicon channel, gate metal or fixed charge, and the layer was put at the interface by hand. The potentials have no explicit long-range electrostatics. PET-MAD's energies favour large dipoles more than r²SCAN's do, so it probably exaggerates differences between layers. The slab's free faces can set its gap. The melt's height is fixed by an assumed volume for each oxide, which the added thickness mostly repeats.", "note": "This is one small glass. Its step scatters from glass to glass by 0.6 to 1.2 V, depending on the layer, so only the mean of many is a prediction. A state's shares are as the DFT code divides it among the atoms, and another division would give other shares.", "zero_of_the_shifts": "The blank only adds HfO₂ to HfO₂, which should shift nothing, yet its vacuum step lies 0.26 ± 0.05 V from that of the stack with no layer, for an unknown cause. So the zero of these shifts is unsure by about that much, and those from the blank were mostly more negative than the measured ones.", "threshold_shift_of_all_cells_V": {"mean": -0.777, "standard_error": 0.077, "cells": 128, "mean_from_the_stack_with_no_layer": -0.513}, "r2SCAN": {"vacuum_step_hafnia_less_silica_eV": -0.822, "slab_gap_eV": 3.325, "highest_filled_state_shares": {"O": 0.93, "Si": 0.0, "Hf": 0.04, "Nb": 0.0, "Ca": 0.02}, "lowest_empty_state_shares": {"O": 0.36, "Si": 0.01, "Hf": 0.06, "Nb": 0.55, "Ca": 0.02}, "threshold_shift_V": -0.474, "largest_force_left_eV_per_angstrom": 0.105, "dopants": {"Ca": {"effective_coordination_number": 5.32, "oxygen_bond_angstrom": 2.331, "share_of_its_oxygens_on_Si": 0.59, "share_of_its_oxygens_on_Hf": 0.55}, "Nb": {"effective_coordination_number": 4.73, "oxygen_bond_angstrom": 1.939, "share_of_its_oxygens_on_Si": 0.45, "share_of_its_oxygens_on_Hf": 0.55}}, "Si_O_Si_bridges": 40, "oxygens_on_one_Si": 16, "O_O_bonds": 0}, "structure_from_the_learned_potentials": {"cell_angstrom": [10.5, 10.5, 29.0], "elements": "O O Si O O O O Si O O O Si O O O Si O Si Si O O O O O O O Si O Si Si O O O Si O O Si O Si O Si O O O O Si O O Si O Si O O O O Si O O Si O O Si Si O O Si Si O Si Si O O O O Hf O O O O O O O O O Hf Hf O Hf Hf O O Hf O Hf O O O Hf O Hf Hf O O O O O O Hf Hf O O O Hf Hf O O Hf O Hf O O Hf O O O Hf O O O O Hf Hf O Hf O O O Hf O O O O Hf Hf O Nb O O O O Ca O Ca Ca Ca Ca O O O Ca O O Nb", "tags": "1000100110000110010010110010011010101111100110011111001110000100111100112212111222122212111221121121212122212211121212112222122111122211211121211111111111111111111", "positions_angstrom": [[6.313, 9.114, 10.138], [10.329, 9.98, 5.687], [3.38, 1.358, 6.39], [6.757, 5.049, 8.584], [0.929, 9.309, 10.046], [6.169, 8.656, 5.887], [4.841, 9.188, 8.069], [2.286, 8.811, 10.778], [3.277, 6.133, 12.841], [3.032, 5.545, 5.462], [8.821, 7.913, 5.763], [7.364, 7.682, 6.43], [7.902, 3.769, 6.615], [8.138, 7.345, 10.546], [2.178, 1.534, 13.007], [0.332, 0.782, 6.506], [10.494, 8.426, 7.796], [4.225, 2.058, 9.375], [10.331, 9.633, 8.885], [9.469, 2.91, 8.611], [9.398, 4.08, 11.111], [4.723, 3.605, 9.211], [4.974, 5.908, 10.557], [5.397, 0.937, 9.592], [10.488, 4.592, 6.907], [1.016, 7.548, 5.496], [10.3, 3.359, 9.943], [3.54, 8.05, 6.124], [9.413, 3.357, 7.051], [4.002, 6.774, 11.546], [7.013, 1.636, 14.848], [0.295, 0.471, 8.109], [3.186, 1.798, 10.556], [10.304, 8.426, 6.165], [2.706, 7.229, 10.566], [1.853, 0.997, 6.07], [2.01, 2.296, 11.529], [8.118, 5.835, 12.631], [4.606, 0.192, 19.093], [5.07, 2.902, 13.4], [2.822, 0.758, 14.354], [9.912, 2.078, 6.183], [6.963, 6.157, 6.127], [6.775, 4.095, 10.959], [0.805, 4.572, 9.393], [3.625, 4.202, 6.228], [1.872, 6.428, 7.628], [2.018, 7.49, 15.046], [7.671, 8.476, 9.503], [3.579, 9.648, 10.259], [5.776, 4.686, 9.841], [0.581, 2.127, 10.678], [3.558, 1.579, 7.997], [3.666, 2.724, 5.539], [9.379, 10.156, 15.67], [5.001, 9.855, 9.526], [4.643, 8.094, 12.24], [4.324, 0.111, 5.923], [2.386, 6.914, 6.144], [5.187, 4.408, 6.596], [7.48, 7.823, 8.03], [8.651, 7.342, 12.106], [4.714, 9.126, 6.468], [2.556, 3.998, 7.452], [8.092, 8.48, 13.081], [6.431, 3.045, 14.155], [8.014, 4.345, 11.95], [1.904, 9.988, 14.806], [6.7, 4.818, 6.973], [1.29, 4.928, 7.864], [10.229, 7.399, 12.221], [8.814, 9.651, 9.431], [6.419, 5.797, 23.474], [1.169, 8.551, 21.713], [0.964, 0.543, 19.292], [1.161, 5.823, 21.522], [4.115, 10.282, 13.967], [6.872, 2.042, 19.975], [8.103, 4.177, 18.173], [4.673, 8.553, 21.701], [4.672, 0.578, 21.516], [6.42, 0.547, 23.469], [0.9, 5.052, 14.124], [2.917, 5.798, 23.467], [9.922, 9.671, 22.01], [8.168, 1.834, 23.106], [2.988, 4.629, 19.872], [8.168, 7.083, 23.103], [9.921, 8.409, 17.38], [2.989, 7.185, 19.628], [9.712, 1.743, 18.964], [4.669, 1.836, 23.1], [4.668, 3.301, 21.711], [1.059, 5.741, 15.884], [6.269, 4.642, 19.904], [9.919, 8.236, 23.538], [4.505, 6.996, 17.561], [8.077, 0.53, 19.402], [6.417, 8.238, 23.525], [4.597, 5.927, 19.382], [4.669, 7.088, 23.095], [6.426, 7.116, 19.299], [6.417, 2.988, 23.534], [6.093, 10.064, 19.705], [1.165, 3.298, 21.71], [9.916, 5.794, 23.474], [8.175, 8.548, 21.713], [3.092, 3.114, 17.251], [9.914, 4.418, 22.003], [9.916, 2.986, 23.531], [3.177, 4.822, 15.865], [10.087, 4.75, 19.756], [8.048, 5.805, 19.423], [2.916, 4.419, 22.003], [9.835, 9.923, 19.942], [2.922, 8.237, 23.524], [5.047, 5.836, 15.99], [9.922, 0.545, 23.482], [10.201, 3.534, 18.095], [0.866, 9.772, 17.801], [2.916, 2.987, 23.53], [2.922, 9.67, 21.999], [8.175, 0.572, 21.525], [4.67, 5.823, 21.518], [9.971, 4.404, 16.338], [1.167, 1.834, 23.102], [2.924, 0.546, 23.467], [6.84, 6.739, 16.506], [9.911, 7.263, 15.727], [6.543, 9.45, 15.739], [6.363, 3.064, 18.484], [6.419, 4.419, 22.005], [8.166, 3.294, 21.71], [1.166, 7.085, 23.102], [4.702, 9.708, 17.75], [9.193, 7.207, 18.772], [8.166, 5.822, 21.521], [1.461, 5.937, 19.396], [4.793, 4.356, 17.783], [1.06, 7.083, 17.743], [1.164, 0.576, 21.521], [3.05, 10.308, 19.653], [6.426, 9.67, 22.0], [6.25, 8.337, 17.65], [4.666, 7.503, 14.845], [7.716, 0.314, 16.05], [2.046, 8.907, 12.39], [7.794, 3.429, 13.259], [1.55, 2.16, 18.162], [4.544, 1.762, 18.45], [3.08, 3.918, 13.769], [6.319, 4.31, 15.248], [6.106, 9.282, 13.446], [10.456, 8.85, 13.999], [2.778, 8.554, 17.688], [1.108, 5.724, 11.972], [7.419, 1.489, 17.552], [1.549, 4.576, 17.757], [8.042, 9.484, 17.839], [8.378, 5.551, 15.183], [3.014, 1.954, 15.517], [2.171, 3.836, 11.778], [3.198, 8.377, 13.938]]}, "structure_after_r2SCAN": {"cell_angstrom": [10.5, 10.5, 29.0], "elements": "O O Si O O O O Si O O O Si O O O Si O Si Si O O O O O O O Si O Si Si O O O Si O O Si O Si O Si O O O O Si O O Si O Si O O O O Si O O Si O O Si Si O O Si Si O Si Si O O O O Hf O O O O O O O O O Hf Hf O Hf Hf O O Hf O Hf O O O Hf O Hf Hf O O O O O O Hf Hf O O O Hf Hf O O Hf O Hf O O Hf O O O Hf O O O O Hf Hf O Hf O O O Hf O O O O Hf Hf O Nb O O O O Ca O Ca Ca Ca Ca O O O Ca O O Nb", "tags": "1000100110000110010010110010011010101111100110011111001110000100111100112212111222122212111221121121212122212211121212112222122111122211211121211111111111111111111", "positions_angstrom": [[6.335, 9.14, 10.128], [10.329, 9.98, 5.687], [3.38, 1.358, 6.39], [6.757, 5.049, 8.584], [0.942, 9.32, 10.026], [6.169, 8.656, 5.887], [4.841, 9.188, 8.069], [2.313, 8.825, 10.721], [3.358, 6.144, 12.736], [3.032, 5.545, 5.462], [8.821, 7.913, 5.763], [7.364, 7.682, 6.43], [7.902, 3.769, 6.615], [8.133, 7.302, 10.477], [2.169, 1.541, 12.935], [0.332, 0.782, 6.506], [10.494, 8.426, 7.796], [4.236, 2.059, 9.364], [10.331, 9.633, 8.885], [9.469, 2.91, 8.611], [9.402, 4.127, 11.076], [4.723, 3.605, 9.211], [5.02, 5.957, 10.466], [5.426, 0.954, 9.565], [10.488, 4.592, 6.907], [1.016, 7.548, 5.496], [10.296, 3.376, 9.933], [3.54, 8.05, 6.124], [9.413, 3.357, 7.051], [4.055, 6.813, 11.456], [7.03, 1.536, 14.558], [0.295, 0.471, 8.109], [3.185, 1.763, 10.517], [10.304, 8.426, 6.165], [2.754, 7.258, 10.47], [1.853, 0.997, 6.07], [2.014, 2.3, 11.466], [8.103, 5.882, 12.596], [4.634, 0.267, 18.814], [5.136, 2.932, 13.208], [2.88, 0.788, 14.259], [9.912, 2.078, 6.183], [6.963, 6.157, 6.127], [6.777, 4.104, 10.952], [0.803, 4.585, 9.386], [3.625, 4.202, 6.228], [1.872, 6.428, 7.628], [2.126, 7.524, 14.954], [7.678, 8.476, 9.49], [3.586, 9.693, 10.22], [5.785, 4.683, 9.827], [0.565, 2.137, 10.66], [3.558, 1.579, 7.997], [3.666, 2.724, 5.539], [9.444, 10.128, 15.452], [5.019, 9.874, 9.511], [4.68, 8.149, 12.121], [4.324, 0.111, 5.923], [2.386, 6.914, 6.144], [5.187, 4.408, 6.596], [7.48, 7.823, 8.03], [8.68, 7.351, 12.021], [4.714, 9.126, 6.468], [2.556, 3.998, 7.452], [8.155, 8.567, 12.907], [6.467, 3.017, 14.026], [8.027, 4.392, 11.915], [2.011, 9.999, 14.744], [6.7, 4.818, 6.973], [1.29, 4.928, 7.864], [10.26, 7.365, 12.083], [8.818, 9.653, 9.439], [6.443, 5.893, 23.218], [1.193, 8.647, 21.457], [0.988, 0.604, 19.044], [1.184, 5.919, 21.266], [4.172, 10.341, 13.811], [6.925, 2.137, 19.681], [8.157, 4.263, 17.893], [4.697, 8.648, 21.445], [4.695, 0.673, 21.26], [6.443, 0.642, 23.213], [0.999, 5.066, 13.925], [2.94, 5.894, 23.211], [9.946, 9.766, 21.754], [8.191, 1.93, 22.85], [3.018, 4.696, 19.62], [8.192, 7.178, 22.847], [9.956, 8.472, 17.101], [3.016, 7.261, 19.383], [9.741, 1.799, 18.69], [4.693, 1.931, 22.844], [4.692, 3.397, 21.455], [1.115, 5.774, 15.669], [6.311, 4.712, 19.644], [9.943, 8.331, 23.282], [4.526, 7.062, 17.324], [8.108, 0.611, 19.142], [6.441, 8.334, 23.269], [4.63, 6.009, 19.152], [4.692, 7.183, 22.839], [6.431, 7.204, 19.09], [6.44, 3.084, 23.278], [6.111, 10.151, 19.438], [1.189, 3.394, 21.454], [9.94, 5.889, 23.218], [8.199, 8.643, 21.457], [3.134, 3.198, 17.096], [9.938, 4.513, 21.747], [9.939, 3.082, 23.275], [3.22, 4.856, 15.679], [10.097, 4.853, 19.516], [8.06, 5.878, 19.165], [2.939, 4.515, 21.747], [9.853, 9.996, 19.691], [2.946, 8.333, 23.268], [5.089, 5.852, 15.817], [9.946, 0.641, 23.226], [10.241, 3.6, 17.877], [0.889, 9.834, 17.566], [2.94, 3.083, 23.274], [2.946, 9.766, 21.743], [8.198, 0.668, 21.269], [4.694, 5.918, 21.262], [10.055, 4.386, 16.093], [1.191, 1.93, 22.846], [2.947, 0.642, 23.211], [6.873, 6.716, 16.356], [9.964, 7.264, 15.474], [6.606, 9.42, 15.499], [6.428, 3.148, 18.188], [6.443, 4.515, 21.749], [8.189, 3.39, 21.454], [1.19, 7.18, 22.846], [4.732, 9.774, 17.479], [9.129, 7.283, 18.439], [8.19, 5.918, 21.265], [1.491, 6.019, 19.166], [4.828, 4.447, 17.581], [1.049, 7.162, 17.536], [1.188, 0.672, 21.265], [3.087, 10.386, 19.383], [6.449, 9.766, 21.744], [6.271, 8.389, 17.425], [4.779, 7.538, 14.664], [7.77, 0.289, 15.82], [2.074, 8.899, 12.327], [7.867, 3.47, 13.222], [1.588, 2.246, 17.971], [4.582, 1.838, 18.191], [3.148, 3.929, 13.623], [6.337, 4.197, 15.2], [6.185, 9.452, 13.174], [10.544, 8.868, 13.797], [2.793, 8.621, 17.425], [1.194, 5.75, 11.823], [7.455, 1.55, 17.253], [1.578, 4.661, 17.553], [8.06, 9.559, 17.597], [8.401, 5.505, 15.108], [3.093, 1.999, 15.375], [2.222, 3.841, 11.649], [3.299, 8.425, 13.847]]}, "run_times": ["melt and quench of 2 cells with the learned potential PET-MAD, 64 runs (163 atoms): 3,437 to 7,328 s each on 4 vCPUs (AMD EPYC).", "r²SCAN relaxation, 128 runs (163 atoms): 124 to 927 s each on 16 vCPUs (AMD EPYC, Intel Xeon).", "HSE06 single point, 4 runs (163 atoms): 582 to 1,084 s each on 16 vCPUs (AMD EPYC, Intel Xeon)."]}